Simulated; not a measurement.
{"formula": "HfNb4In", "space_group": "Cmmm", "property": "plasma frequency and Fermi velocity", "method": {"name": "r²SCAN", "program": "The DFT code and BoltzTraP2 26.3.1", "known_error": "In our tests on 28 metals, its plasma frequencies missed the measured ones by 13% in the median and were mostly too high, most of all in the magnets Fe and FeSn, at 1.7 and 2.6 times the measured."}, "notes": ["BoltzTraP2 interpolated the bands from 754 irreducible k-points. The sums over the Fermi surface are at 300 K, without spin–orbit coupling. The plasma frequency is Drude's, unscreened. All electrons are taken to have one mean free path λ, which isn't calculated. Correlations that make electrons heavier are left out."], "values": {"plasma_frequency_eV": 3.75, "rms_fermi_velocity_1e5_m_per_s": 3.9, "resistivity_times_mean_free_path_1e-16_ohm_m2": 14.6, "lowest_plasma_frequency_eV": 3.47, "highest_plasma_frequency_eV": 4.0, "resistivity_times_mean_free_path_along_best_axis_1e-16_ohm_m2": 12.4, "resistivity_times_mean_free_path_along_worst_axis_1e-16_ohm_m2": 18.3}, "structure": {"cell": {"a": 4.892, "b": 9.973, "c": 4.798}, "sites": [["Hf", "2a", 0, 0, 0], ["Nb", "4i", 0, 0.3111, 0], ["Nb", "4j", 0, 0.1789, 0.5], ["In", "2c", 0.5, 0, 0.5]], "relaxed_in": "r²SCAN", "starting_structure": "a calculated one from the Alexandria database"}, "ground_state": {"method": "r²SCAN", "program": "dft", "energy_above_hull_meV_per_atom": 91, "magnetic_order": "none"}, "notes_on_the_results": {"notes": ["The plasma frequency is 4.00 eV along c, 3.76 along a and 3.47 along b, with a root mean square of 3.75. On their own k-mesh, these sums have 0.69 states per eV and atom at the Fermi level.", "The resistivity times λ is 12.4 × 10⁻¹⁶ Ω m² along c, 14.3 along a and 18.3 along b, with a harmonic mean of 14.6."]}, "run_times": {"this_property": ["r²SCAN single point with band energies (6 atoms, 420 k-points, bands at 115 k-points): 23 s on 4 vCPUs (Intel Xeon).", "r²SCAN single point with band energies, 4 runs (6 atoms, 420 k-points): from 7 s (bands at 290 k-points) to 11 s (bands at 320 k-points) on 16 vCPUs (AMD EPYC), summing to 35 s.", "BoltzTraP2, band interpolation and Boltzmann transport, 3 runs (6 atoms, 5 bands): from 5 s (115 irreducible k-points) to 7 s (754 irreducible k-points) on 4 vCPUs (AMD EPYC), summing to 17 s.", "Together these used 12 vCPU-minutes."]}}